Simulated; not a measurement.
{"formula": "Ag4P2S7", "space_group": "C2/c", "property": "point defect", "of": {"defect": "Nd on Ag's site", "site": ["Ag", "8f", 0.0394, 0.2153, 0.0538]}, "method": {"name": "r²SCAN supercell at one k-point, searched from several starting structures in PBEsol, corrected for its size, and set against HSE06's band edges, with the 4f electrons of Nd held in the core, as many as Nd³⁺ has", "program": "VASP 6.6.1, with our DFT code for the band edges and the permittivity, and pydefect 0.10.1 for the correction", "known_error": "This sort of defect wasn't checked systematically, but donors' levels deeper than 0.1 eV were 0.4 eV from measured ones on average, and anion vacancies' 0.6 eV; any level at which the 4f shell of Nd gains or loses an electron is missing, and so is any charge that needs one; formation energies were 0.5 eV off for Schottky and Frenkel pairs, nearly all in halides, and a like calculation of neutral oxygen vacancies was 0.8 eV off."}, "notes": ["Only the nearest neighbours are listed, so longer bonds may be left out.", "The remaining notes are on the crystal's structure and ground state.", "r²SCAN puts Cu's and Ag's filled d levels too high, so such a compound's gap is typically 0.6 to 1.1 eV too narrow, and can close."], "caution": "Some of these results are doubtful; see the notes after them.", "values": {"stable_charges": null, "transition_levels": null, "formation_energy_with_fermi_level_at_valence_band_top_eV": null, "formation_energy_with_fermi_level_in_mid_gap_eV": null}, "structure": {"cell": {"a": 10.881, "b": 6.547, "c": 16.333, "beta": 106.73}, "sites": [["Ag", "8f", 0.0394, 0.2153, 0.0538], ["Ag", "8f", 0.2421, 0.2084, 0.662], ["P", "8f", 0.1088, 0.1779, 0.8567], ["S", "4e", 0, -0.0024, 0.25], ["S", "8f", 0.0047, 0.3654, 0.5993], ["S", "8f", 0.1731, 0.064, 0.4359], ["S", "8f", 0.2439, 0.1786, 0.1766]], "relaxed_in": "r²SCAN", "starting_structure": "a measured one from the Crystallography Open Database"}, "ground_state": {"method": "r²SCAN", "program": "our DFT code", "energy_above_hull_meV_per_atom": 0, "magnetic_order": "none"}, "notes_on_the_results": {"notes": ["Charges from +2 to −4 were calculated, in a supercell of 78 atoms whose images lie 10.9 Å apart. There, at one mean-value k-point, away from Γ, VASP relaxed 27 defect structures with PBEsol, and then, with r²SCAN, the best at each charge that the defect held. A relaxation stops, often at its first step in the second functional, once it is predicted to gain under 4 meV more in the first or 8 meV in the second, and that gain is counted. One that runs out of steps may have up to 50 meV left. The size correction (after Kumagai and Oba) uses a static permittivity of 8.6 to 11.7 by axis. Of two sites it is on the one that is lowest at a charge of +2, by 0.25 eV in PBEsol. Its other charges were started only there, and on another site its levels may differ.", "The band edges are HSE06's, by our DFT code, 2.9 eV apart. Aligned by the mean electrostatic potential, HSE06's valence-band top lies 0.48 eV below r²SCAN's, and its conduction-band bottom 0.23 eV above r²SCAN's, whose gap is 2.19 eV with the supercell's settings. Unless it is said below, a deep level stays put while those edges move, so its depth changes by that edge's shift.", "The defect's levels aren't settled, since at a charge of −2 and −3 the whole cell rearranged. Started from the same rearrangement, the perfect supercell gains nothing that matters in PBEsol, so the rearrangement is the defect's own, and reaches too far for this cell.", "The study goes on without counting those runs of the defect, so none of the numbers below is settled. That leaves no calculated state at a charge of −2 and −3, though one there may be stable. It may lie far lower, so any formation energy below may be far too high, and any charge beyond those that were calculated is a guess. As the Fermi level rises through the gap, the defect's charge goes from +2 to 0, then −1. (+2/0) lies 1.59 eV above the valence-band top and 1.31 eV below the conduction-band bottom. It takes more than one electron at once (negative U), and there the charge +1 lies 0.25 eV higher. (0/−1) lies 1.91 eV above the valence-band top and 0.99 eV below the conduction-band bottom.", "At a charge of +2, it has 6 S at 2.80 to 3.18 Å and 1 P at 3.40 Å, where Ag had 4 S at 2.54 to 2.90 Å and 1 P at 3.57 Å, and lies 0.3 Å off the site. At a charge of 0, it has 5 S at 2.65 to 3.03 Å, where Ag had 4 S at 2.54 to 2.90 Å (of which 1 S is now 3.30 Å away), and lies 0.7 Å off the site, and one S atom has moved 1.0 Å off its site. At a charge of −1, with one unpaired electron and 57% of the atoms' spin on one S and one P, it has 7 S at 2.73 to 3.33 Å, where Ag had 4 S at 2.54 to 2.90 Å, and lies 0.6 Å off the site, and one S atom has moved 0.9 Å off its site.", "Formation energy, not settled: 3.02 eV with the Fermi level in mid-gap (0.12 eV at the valence-band top and 2.31 eV at the conduction-band bottom), under the conditions of growth that favour the defect most, with chemical potentials, counted from the elements at 0 K, of −6.48 eV for Nd and −0.35 eV for Ag, in equilibrium with solid Ag₃PS₄ from the Materials Project, solid Ag₂PS₃ from the Materials Project and solid NdPS₄ from the Materials Project.", "At a charge of +1 the defect can capture an electron from the conduction-band bottom, which frees 1.56 eV. Its luminescence isn't settled, since its levels aren't, so these numbers are only for information. The atoms then move, by 11.1 amu^½ Å in mass-weighted distance, and give 0.88 eV to phonons, so the emission peaks at 0.68 eV. Of that relaxation, 0.07 eV is the correction for the cell's size, mostly for the ions' polarisation beyond it. The motion and its forces are only those within the cell. By the forces that set off that motion, the phonons' mean energy is 21 meV, and so the Huang–Rhys factor is 42. That makes the band 0.32 eV wide at half its height in the cold, and 0.52 eV at 300 K. The two states' parabolas cross 0.13 eV up, which is the classical barrier to capture without light. Any error in HSE06's gap passes into these energies. This capture is at the level (+1/0), 1.34 eV above the valence-band top and 1.56 eV below the conduction-band bottom. That isn't among the levels above, since the state at a charge of +1 misses being stable by 0.25 eV where it comes nearest. In that state, with one unpaired electron and 75% of the atoms' spin on two S and one P, it has 6 S at 2.78 to 3.17 Å, where Ag had 4 S at 2.54 to 2.90 Å, and lies 0.5 Å off the site, and one S atom has moved 0.8 Å towards the defect's site.", "At a charge of −3 and −4 at least one starting structure didn't settle, or rearranged the whole cell, and is left out. The 4f electrons of Nd are held in the core, so any band edge, level or trapping that they would bring is left out.", "These further numbers aren't settled. States at a charge of −2 and −3 aren't counted, since the whole cell rearranged. If they are counted, then by r²SCAN's own states, at +2, +1, 0, −1, −2 and −3, (0/−2) lies 1.16 eV below the conduction-band bottom, and (−2/−3) lies 0.76 eV below the conduction-band bottom."]}, "run_times": {"this_property": ["Our DFT code, r²SCAN single point (26 atoms, 15 k-points): 15 s on 4 vCPUs (AMD EPYC).", "Our DFT code, HSE06 single point with band energies (26 atoms, 15 k-points, bands at 2 k-points): 4.5 min on 16 vCPUs (AMD EPYC).", "Our DFT code, r²SCAN single point with band energies (26 atoms, 36 k-points, bands at 4 k-points): 11 s on 16 vCPUs (AMD EPYC).", "Our DFT code, r²SCAN DFPT Γ-point phonons, permittivity and Born charges with their ground state (26 atoms, 32 k-points, further k-points of its own for the field's response): 2.5 min on 16 vCPUs (AMD EPYC).", "pydefect, finite-size charge corrections, 28 runs: 2 to 4 s each on 4 vCPUs (Intel Xeon), summing to 69 s.", "Its runs, timed or not, include those on the perfect crystal, and any on an element, but not those behind its hull of competing phases."]}}